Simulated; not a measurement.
{"material": "Pm-3m HfRu(100) on R-3m HgIn(11-20)", "family": "joints between two conductors", "design": {"substrate": "HgIn", "film": "HfRu", "fit": 1}, "method": "One abrupt interface between two stoichiometric slabs in vacuum, at 0 K, with the film strained to the substrate. Indices are on the axes of each space group's standard setting. Each crystal was relaxed beforehand in r²SCAN+rVV10 in VASP. The learned potential PET-MAD ranked its faces and endings, and with D3 chose the arrangement, and but for magnetic metals and some other magnets set the film's thinning and inner displacements and each slab's far face, which DFT holds as they are. r²SCAN+rVV10 in our DFT code (PAW, 480 eV, dipole correction) relaxed up to 6 Å on each side of the interface, and the same atoms of each slab alone, for up to three pairs of endings. The values are those of the pair with the highest work of separation less the cost of its two cuts, which is the potential's less what the bare slabs gain in DFT.", "check_against_measurements": {"summary": "The works were compared with published values for 30 pairs. The 6 pairs of solid elements, whose values rest on estimated surface energies, were 0.27 J/m² off (root mean square), but the 24 of a metal on a carbide, nitride or boride, mostly measured as liquid drops and then raised by 28% (the median by which the solid metals' calculated surface energies exceed their liquids' measured surface tensions), were 1.3 J/m² too high on average, and their differences hardly beat predicting none (1.15 against 1.26 J/m²). The work functions of 41 faces, nearly all of elements, were 0.31 eV off, and 0.11 eV too low on average. Works between other compounds, and the distance, are unchecked. About a fifth of the library was added after this comparison: most of its magnets, ordered alloys and semimetals, every crystal of over 24 atoms, and those with Pr, Nd or a noble gas.", "properties": {"work of separation": {"bar": "missed, with an error in a change of 1.18 J/m², against a bar of 0.45 and 1.44 for predicting no change", "least_change_taken_as_resolved": "1.45 J/m²"}, "contact potential": {"bar": "missed, with an error in a change of 0.41 eV, against a bar of 0.30 and 0.82 for predicting no change", "least_change_taken_as_resolved": "0.45 eV"}}}, "warnings": ["Nothing tests how far the two crystals would react in time, or whether this interface could be grown. Other faces, endings or oxygen contents can give very different values."], "caution": "Some of these results are doubtful; see the notes after them.", "substrate": {"formula": "HgIn", "space_group": "R-3m", "lattice_lengths_A": [3.67, 3.67, 12.975], "face": "(11-20)", "cells_in_the_ending": 1, "outer_planes_before_relaxing": "HgIn, HgIn at 1.8 Å", "on_the_relaxed_bare_face": "each element's outermost atom lies at a depth of 0.0 Å for Hg and 0.1 Å for In", "bare_work_function_eV": 4.04}, "film": {"formula": "HfRu", "space_group": "Pm-3m", "lattice_lengths_A": [3.219, 3.219, 3.219], "face": "(100)", "cells_in_the_ending": 1, "outer_planes_before_relaxing": "Ru, Hf at 1.6 Å", "on_the_relaxed_bare_face": "each element's outermost atom lies at a depth of 0.0 Å for Ru and 1.3 Å for Hf", "note": "The lattice lengths are the unstrained crystal's, and the bare levels the strained film's.", "bare_work_function_eV": 3.97}, "fit": "8 cells of HfRu(100) on 3 of HgIn(11-20), with [010] along [1-100], in 82.5 Å² and 106 atoms; the film is strained by +0.8% and −1.3% in the plane and +0.3% along its normal", "values": {"work_of_separation_J_per_m2": 3.26, "shortest_distance_across_A": 2.78, "contact_potential_eV": -0.07}, "standard_errors": {}, "definitions": {"work_of_separation_J_per_m2": "The energy to part the interface into two relaxed slabs, with the film still strained.", "shortest_distance_across_A": "The shortest distance between an atom of the substrate and one of the film.", "contact_potential_eV": "The film's work function less the substrate's, on the bare faces that join."}, "search": ["the learned potential PET-MAD, with D3's dispersion, relaxed 32 placings of 2 pairs of endings, and has a work of separation of 3.42 J/m² for this one", "HgIn ends, before relaxing and in one cell of its face, in HgIn, HgIn at 1.8 Å", "HfRu ends, before relaxing and in one cell of its face, in Ru, Hf at 1.6 Å"], "other_endings": ["in the same DFT with HfRu ending in Hf, Ru at 1.6 Å, which ranks 0.13 J/m² behind: contact potential +0.37 eV and work of separation 2.75 J/m², with a bare work function of 4.42 eV for HfRu and Hf–Hg nearest across (its joined cell's furthest atom, of Hg, moved 2.65 Å; less sure, for a rearranged joined cell, the start of a reaction or of mixing and a slab that may have changed form)"], "bonding": "shortest distance across 2.78 Å (Ru–In, the film's atom first); contacts within 1.17 times their covalent radii and 0.7 Å of both atoms' shortest: Ru–In 19.4 per nm² at 2.78–2.85 Å, Ru–Hg 19.4 per nm² at 2.87–2.94 Å, Hf–In 4.8 per nm² at 3.13–3.17 Å, Hf–Hg 4.8 per nm² at 3.22–3.25 Å", "structure": {"cell_A": [[-2.797, 5.708, 0.0], [-11.652, -5.708, 0.0], [0.0, 0.0, 38.4]], "symbols": "Hg In Hg In Hg In Hg In Hg In Hg In Hg In Hg In Hg In Hg In Hg In Hg In Hg In Hg In Hg In Hg In Hg In Hg In Hg In Hg In Hg In Hf Ru Hf Ru Hf Ru Hf Ru Hf Ru Hf Ru Hf Ru Hf Ru Hf Ru Hf Ru Hf Ru Hf Ru Hf Ru Hf Ru Hf Ru Hf Ru Hf Ru Hf Ru Hf Ru Hf Ru Hf Ru Hf Ru Hf Ru Hf Ru Hf Ru Hf Ru Hf Ru Hf Ru Hf Ru Hf Ru Hf Ru Hf Ru", "substrate_atoms": 42, "positions_from_the_learned_potential_A": [[-4.82, 0.01, 7.27], [-5.82, -2.85, 7.43], [-6.21, 2.86, 9.14], [-2.41, 0.01, 9.18], [-4.82, 0.0, 10.96], [-8.62, 2.85, 10.96], [-6.21, 2.85, 12.72], [-2.41, -0.0, 12.72], [-4.57, 0.19, 15.48], [-5.78, -2.26, 14.44], [-7.57, 0.62, 15.63], [-5.73, 3.03, 15.65], [-10.95, -1.4, 18.14], [-6.63, -2.82, 18.27], [-11.65, -5.7, 7.27], [-3.8, 2.86, 7.43], [-13.04, -2.85, 9.14], [-12.04, 0.01, 9.18], [-11.65, -5.71, 10.96], [-3.8, 2.85, 10.96], [-1.4, 2.85, 12.72], [-12.04, -0.0, 12.72], [-3.17, 4.07, 15.26], [-1.87, 1.09, 15.51], [-2.25, 2.84, 18.16], [-11.92, -2.05, 15.56], [-3.79, -1.43, 18.14], [-5.14, 1.42, 18.29], [-9.63, 0.01, 7.27], [-10.64, -2.85, 7.43], [-8.23, -2.85, 9.14], [-7.22, 0.01, 9.18], [-9.63, 0.0, 10.96], [-10.64, -2.85, 10.96], [-8.23, -2.85, 12.72], [-7.22, -0.0, 12.72], [-9.72, -0.74, 14.36], [-10.48, -4.78, 15.28], [-8.0, -3.41, 15.84], [-8.11, -0.02, 18.29], [-0.86, -0.02, 18.17], [-9.61, -4.31, 18.24], [-9.59, -4.28, 31.13], [-8.83, -2.15, 29.58], [-9.58, -4.28, 27.89], [-8.83, -2.14, 26.29], [-9.59, -4.29, 24.64], [-8.83, -2.15, 23.1], [-9.59, -4.29, 21.38], [-8.82, -2.15, 19.92], [-6.67, -2.86, 31.13], [-5.92, -0.72, 29.58], [-6.67, -2.86, 27.89], [-5.92, -0.72, 26.29], [-6.67, -2.86, 24.65], [-5.91, -0.72, 23.1], [-6.68, -2.86, 21.4], [-5.93, -0.72, 19.93], [-3.76, -1.43, 31.13], [-3.0, 0.71, 29.58], [-3.76, -1.43, 27.89], [-3.0, 0.71, 26.29], [-3.76, -1.43, 24.64], [-3.0, 0.71, 23.09], [-3.75, -1.43, 21.35], [-3.02, 0.7, 19.95], [-0.85, -0.0, 31.13], [-11.74, -3.58, 29.58], [-0.84, -0.0, 27.89], [-11.74, -3.57, 26.29], [-0.85, -0.0, 24.63], [-11.74, -3.57, 23.09], [-0.84, -0.0, 21.35], [-11.72, -3.57, 19.95], [-10.98, -1.43, 31.13], [-10.23, 0.71, 29.58], [-10.98, -1.43, 27.89], [-10.23, 0.71, 26.29], [-10.99, -1.43, 24.63], [-10.23, 0.71, 23.1], [-10.99, -1.43, 21.35], [-10.22, 0.73, 19.92], [-8.07, -0.0, 31.13], [-7.32, 2.13, 29.58], [-8.07, -0.0, 27.89], [-7.31, 2.14, 26.29], [-8.07, -0.0, 24.65], [-7.31, 2.14, 23.1], [-8.07, -0.0, 21.4], [-7.33, 2.12, 19.94], [-5.16, 1.42, 31.13], [-4.4, 3.56, 29.58], [-5.16, 1.42, 27.89], [-4.4, 3.56, 26.29], [-5.15, 1.42, 24.65], [-4.4, 3.56, 23.09], [-5.15, 1.42, 21.4], [-4.41, 3.55, 19.94], [-2.25, 2.85, 31.13], [-13.14, -0.72, 29.58], [-2.24, 2.85, 27.89], [-13.14, -0.72, 26.29], [-2.24, 2.85, 24.63], [-13.14, -0.72, 23.09], [-2.25, 2.85, 21.35], [-13.14, -0.71, 19.94]], "relaxed_positions_A": [[-4.82, 0.01, 7.27], [-5.82, -2.85, 7.43], [-6.21, 2.86, 9.14], [-2.41, 0.01, 9.18], [-4.82, 0.0, 10.96], [-8.62, 2.85, 10.96], [-6.21, 2.85, 12.72], [-2.41, 0.0, 12.72], [-4.65, 0.15, 15.58], [-5.79, -2.22, 14.41], [-7.64, 0.78, 15.64], [-5.69, 3.09, 15.64], [-10.95, -1.41, 18.17], [-6.62, -2.84, 18.28], [-11.65, -5.7, 7.27], [-3.8, 2.86, 7.43], [-13.04, -2.85, 9.14], [-12.04, 0.01, 9.18], [-11.65, -5.71, 10.96], [-3.8, 2.85, 10.96], [-1.4, 2.85, 12.72], [-12.04, 0.0, 12.72], [-3.14, 4.11, 15.16], [-1.95, 1.09, 15.59], [-2.27, 2.86, 18.14], [-11.92, -2.04, 15.58], [-3.76, -1.43, 18.15], [-5.14, 1.41, 18.29], [-9.63, 0.01, 7.27], [-10.64, -2.85, 7.43], [-8.23, -2.85, 9.14], [-7.22, 0.01, 9.18], [-9.63, 0.0, 10.96], [-10.64, -2.85, 10.96], [-8.23, -2.85, 12.72], [-7.22, 0.0, 12.72], [-9.7, -0.74, 14.4], [-10.49, -4.74, 15.28], [-8.02, -3.35, 15.83], [-8.1, -0.03, 18.28], [-0.84, -0.02, 18.15], [-9.59, -4.3, 18.25], [-9.58, -4.28, 31.13], [-8.82, -2.15, 29.58], [-9.58, -4.28, 27.89], [-8.82, -2.14, 26.29], [-9.58, -4.29, 24.66], [-8.82, -2.15, 23.1], [-9.59, -4.29, 21.42], [-8.81, -2.15, 19.94], [-6.67, -2.86, 31.13], [-5.91, -0.72, 29.58], [-6.66, -2.86, 27.89], [-5.91, -0.72, 26.29], [-6.66, -2.86, 24.66], [-5.91, -0.72, 23.1], [-6.67, -2.86, 21.43], [-5.92, -0.72, 19.94], [-3.75, -1.43, 31.13], [-3.0, 0.71, 29.58], [-3.75, -1.43, 27.89], [-3.0, 0.71, 26.29], [-3.75, -1.43, 24.65], [-2.99, 0.71, 23.09], [-3.75, -1.43, 21.4], [-3.0, 0.7, 19.97], [-0.84, -0.0, 31.13], [-11.74, -3.58, 29.58], [-0.84, -0.0, 27.89], [-11.73, -3.57, 26.29], [-0.84, -0.0, 24.65], [-11.74, -3.57, 23.09], [-0.83, -0.0, 21.4], [-11.73, -3.57, 19.97], [-10.98, -1.43, 31.13], [-10.22, 0.71, 29.58], [-10.97, -1.43, 27.89], [-10.22, 0.71, 26.29], [-10.98, -1.43, 24.65], [-10.22, 0.71, 23.1], [-10.98, -1.44, 21.4], [-10.22, 0.72, 19.95], [-8.06, -0.0, 31.13], [-7.31, 2.13, 29.58], [-8.06, -0.0, 27.89], [-7.31, 2.14, 26.29], [-8.06, -0.0, 24.66], [-7.31, 2.14, 23.1], [-8.06, -0.0, 21.43], [-7.32, 2.13, 19.95], [-5.15, 1.42, 31.13], [-4.39, 3.56, 29.58], [-5.15, 1.42, 27.89], [-4.39, 3.56, 26.29], [-5.15, 1.42, 24.66], [-4.39, 3.56, 23.09], [-5.14, 1.42, 21.42], [-4.4, 3.56, 19.97], [-2.24, 2.85, 31.13], [-13.13, -0.72, 29.58], [-2.24, 2.85, 27.89], [-13.13, -0.72, 26.29], [-2.24, 2.85, 24.65], [-13.13, -0.72, 23.09], [-2.25, 2.85, 21.39], [-13.13, -0.71, 19.97]], "largest_force_eV_per_A": 0.02}, "notes_on_the_results": {"warnings": ["The joined cell has rearranged, moving an atom of In in HgIn by 2.8 Å, and another search could end elsewhere.", "The crystals have begun to react or mix, and the values include that. These atoms have lost at least half of their shortest bonds to their own crystal, and are bonded to the other: 1 Hg of HgIn (from In to Ru) and 1 In of HgIn (from Hg to Ru).", "In the joined cell, through much of the slab of HgIn, some distances between neighbours have changed by about 0.7 Å beyond any strain, so it may no longer have the structure that is named."]}, "run_times": ["structure search with the learned potential PET-MAD and D3 (106 atoms): 133 s on 16 vCPUs (Intel Xeon).", "r²SCAN+rVV10 relaxation of a slab in our DFT code, 5 runs (42 to 106 atoms): 137 to 805 s each on 16 vCPUs (Intel Xeon).", "r²SCAN+rVV10 single point of a slab in our DFT code, 2 runs (106 atoms): 222 to 391 s each on 60 vCPUs (AMD EPYC, Intel Xeon).", "r²SCAN+rVV10 single point of a slab in our DFT code, 3 runs (42 to 64 atoms): 70 to 264 s each on 16 vCPUs (AMD EPYC, Intel Xeon)."]}